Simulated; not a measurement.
{"formula": "La2Rh4AuSn3", "space_group": "P-4m2", "property": "plasma frequency and Fermi velocity", "method": {"name": "r²SCAN", "program": "The DFT code and BoltzTraP2 26.3.1", "known_error": "In our tests on 28 metals, its plasma frequencies missed the measured ones by 13% in the median and were mostly too high, most of all in the magnets Fe and FeSn, at 1.7 and 2.6 times the measured."}, "notes": ["BoltzTraP2 interpolated the bands from 252 irreducible k-points. The sums over the Fermi surface are at 300 K, without spin–orbit coupling. The plasma frequency is Drude's, unscreened. All electrons are taken to have one mean free path λ, which isn't calculated. Correlations that make electrons heavier are left out."], "structure": {"cell": {"a": 4.383, "c": 11.17}, "sites": [["La", "2g", 0, 0.5, 0.2595], ["Rh", "1a", 0, 0, 0], ["Rh", "1b", 0.5, 0.5, 0], ["Rh", "2g", 0, 0.5, 0.6432], ["Au", "1c", 0.5, 0.5, 0.5], ["Sn", "1d", 0, 0, 0.5], ["Sn", "2g", 0, 0.5, 0.8745]], "relaxed_in": "r²SCAN", "starting_structure": "a calculated one from the Alexandria database"}, "values": {"plasma_frequency_eV": 3.41, "rms_fermi_velocity_1e5_m_per_s": 4.37, "resistivity_times_mean_free_path_1e-16_ohm_m2": 19.5, "lowest_plasma_frequency_eV": 2.31, "highest_plasma_frequency_eV": 3.84, "resistivity_times_mean_free_path_along_best_axis_1e-16_ohm_m2": 15.5, "resistivity_times_mean_free_path_along_worst_axis_1e-16_ohm_m2": 41.2}, "ground_state": {"method": "r²SCAN", "program": "dft", "energy_above_hull_meV_per_atom": 65, "magnetic_order": "none"}, "notes_on_the_results": {"notes": ["The plasma frequency is 3.84 eV in the ab plane and 2.31 along c, with a root mean square of 3.41. On their own k-mesh, these sums have 0.50 states per eV and atom at the Fermi level.", "The resistivity times λ is 15.5 × 10⁻¹⁶ Ω m² in the ab plane and 41.2 along c, with a harmonic mean of 19.5."]}, "run_times": {"this_property": ["r²SCAN single point with band energies (10 atoms, 200 k-points, bands at 50 k-points): 39 s on 4 vCPUs (AMD EPYC).", "r²SCAN single point with band energies, 4 runs (10 atoms, 200 k-points): from 17 s (bands at 105 k-points) to 41 s (bands at 320 k-points) on 16 vCPUs (AMD EPYC), summing to 2.0 min.", "BoltzTraP2, band interpolation and Boltzmann transport, 3 runs (10 atoms): from 4 s (8 bands, 50 irreducible k-points) to 4 s (9 bands, 252 irreducible k-points) on 4 vCPUs (AMD EPYC), summing to 12 s.", "Together these used 36 vCPU-minutes."]}}